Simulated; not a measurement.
{"formula": "MgZnO2", "space_group": "Pmc2_1", "property": "point defect", "of": {"defect": "interstitial H"}, "method": {"name": "DD-RSH-CAM supercell at one k-point, with the atoms relaxed from where r²SCAN left them after a search in PBEsol, and corrected for its size, with r²SCAN's changes of energy in a larger supercell of 160 atoms", "program": "VASP 6.6.1, with our DFT code for the band gap and the permittivities, and pydefect 0.10.1 for the correction", "known_error": "Hydrogen's levels were 0.13 eV from measured ones on average in eight semiconductors, though in wide gaps it came out deep where a shallow state is also seen; those tests had no larger supercell and no relaxation in the hybrid."}, "notes": ["Charges from +1 to −1 were calculated, in a supercell of 64 atoms whose images lie 10.0 Å apart. There, at one mean-value k-point, away from Γ, VASP relaxed 23 defect structures with PBEsol, and then, with r²SCAN, the best at each charge that the defect held. A relaxation stops, often at its first step in the second functional, once it is predicted to gain under 4 meV more in the first or 8 meV in the second, and that gain is counted. One that runs out of steps may have up to 50 meV left. The size correction (after Kumagai and Oba) uses a static permittivity of 6.5 to 7.7 by axis.", "Only its likeliest places were calculated, so a lower one may have been missed. Only the nearest neighbours are listed, so longer bonds may be left out.", "In our tests on nine oxides of Zn, Cd or main-group metals, DD-RSH-CAM's gap was always wider than the measured one, by 0.7 eV on average. So this gap may be too wide, and levels may lie nearer one edge or both than is given.", "The remaining notes are on the crystal's structure and ground state.", "The gap in r²SCAN is typically 20 to 30% too narrow, by our tests."], "caution": "Some of these results are doubtful; see the notes after them.", "structure": {"cell": {"a": 3.265, "b": 5.614, "c": 5.153}, "sites": [["Mg", "2a", 0, 0.1706, 0], ["Zn", "2b", 0.5, 0.3329, 0.5002], ["O", "2a", 0, 0.1638, 0.6163], ["O", "2b", 0.5, 0.3324, 0.1146]], "relaxed_in": "r²SCAN", "starting_structure": "an ordered model of a disordered alloy, made by putting other elements into a structure from the Materials Project or the Crystallography Open Database and relaxing it with the learned potential PET-OMat"}, "values": {"host_band_gap_eV": 5.74, "stable_charges": [1, -1], "transition_levels": [{"charges": "+1/-1", "above_valence_band_eV": 5.15, "below_conduction_band_eV": 0.59}]}, "ground_state": {"method": "r²SCAN", "program": "our DFT code", "energy_above_hull_meV_per_atom": 51, "magnetic_order": "none"}, "notes_on_the_results": {"notes": ["VASP then relaxed the perfect cell and three of the defect's structures in DD-RSH-CAM, on the same lattice. The perfect cell's atoms moved by up to 0.01 Å, which gained 0.01 eV, and the defect's structures were given the same moves beforehand. The valence-band top is the perfect cell's highest level, moved by r²SCAN's step from its k-point to the true top. The gap of 5.74 eV is DD-RSH-CAM's by our DFT code on r²SCAN's structure, plus the 0.01 eV by which relaxing widened it at the cell's k-point. DD-RSH-CAM's share of exact exchange falls from 100% at short range to 30% at long range, which is the inverse of the crystal's electronic permittivity, and is half way between at 0.3 Å.", "With r²SCAN, VASP also relaxed the states that are stable or nearly so in a larger supercell, of 160 atoms whose images lie 13.1 Å apart, and corrected them likewise. That changed their energies by 0.00 eV at +1, 0.00 eV at 0 and −0.01 eV at −1. DD-RSH-CAM wasn't run in that cell, and its energies at those charges are given the same changes.", "As the Fermi level rises through the gap, the defect's charge goes from +1 to −1. (+1/−1) lies 5.15 eV above the valence-band top and 0.59 eV below the conduction-band bottom. It takes more than one electron at once (negative U), and there the charge 0 lies 0.51 eV higher by a hydrogen-like estimate.", "Counting from the valence-band top, the study from r²SCAN's energies, in HSE06's gap of 3.9 eV, has (+1/−1) at 3.63 eV. That puts (+1/−1) 0.23 eV below HSE06's conduction-band bottom.", "At a charge of +1, it has 1 O at 0.95 Å. At a charge of −1, it has 1 Zn at 1.78 Å and 2 Mg at 1.93 Å.", "The defect's own relaxation in DD-RSH-CAM gained 0.02 eV at +1, 0.08 eV at 0 and 0.02 eV at −1.", "From H₂ gas at 1000 K and 1 bar, whatever else that would form, H⁺ costs −2.65 eV with the Fermi level at the valence-band top.", "Another form of this crystal is 1 meV per atom lower, so this one may be unstable to a distortion that this supercell can't hold."]}, "run_times": {"this_property": ["Our DFT code, r²SCAN DFPT permittivity and Born charges with their ground state (8 atoms, 160 k-points, further k-points of its own for the field's response): 12 s on 16 vCPUs (AMD EPYC).", "Our DFT code, RPA@r²SCAN dielectric matrix at one q-point with its ground state (8 atoms, 4 k-points, 848 empty bands, 150 eV screening cutoff): 17 s on 4 vCPUs (AMD EPYC).", "Our DFT code, DD-RSH-CAM single point (8 atoms, 108 k-points): 22 s on 16 vCPUs (AMD EPYC).", "Our DFT code, DD-RSH-CAM's screened stand-in single point with band energies (8 atoms, 108 k-points, bands at 4 k-points): 39 s on 16 vCPUs (AMD EPYC).", "Our DFT code, r²SCAN single point (8 atoms, 90 k-points): 12 s on 4 vCPUs (Intel Xeon).", "Our DFT code, HSE06 single point with band energies (8 atoms, 108 k-points, bands at 4 k-points): 38 s on 16 vCPUs (AMD EPYC).", "Our DFT code, r²SCAN single point with band energies (8 atoms, 250 k-points, bands at 4 k-points): 14 s on 4 vCPUs (Intel Xeon).", "Our DFT code, r²SCAN DFPT Γ-point phonons, permittivity and Born charges with their ground state (8 atoms, 160 k-points, further k-points of its own for the field's response): 16 s on 16 vCPUs (AMD EPYC).", "pydefect, finite-size charge corrections, 26 runs: 2 to 3 s each on 4 vCPUs (AMD EPYC), summing to 56 s.", "Its runs, timed or not, include those on the perfect crystal, and the semilocal search for the defect's structures."]}}